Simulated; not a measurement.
{"formula": "TiGe2O6", "space_group": "C2/c", "property": "dielectric response", "method": {"name": "r²SCAN perturbation theory, at 0 K", "program": "dft", "known_error": "In our tests against measurements, in r²SCAN, electronic permittivities under 5, in transition metals' compounds, were typically 10% off (4 crystals), and static ones under 20 were 4% off (85, mostly measured at room temperature)."}, "notes": ["The indices and the reflectance, at normal incidence, hold well below the gap and above the vibrations, and the polarisability is by Clausius and Mossotti's relation. A single permittivity is a mean over directions, and the single index and the reflectance follow from the mean electronic permittivity. The principal indices are listed lowest first, and the birefringence is their spread.", "Tensors have x along a and y in the plane of a and b, and a Born tensor is that of the atom at its site's listed position, with a row for each direction of the field. An element's sites are numbered in the structure's order.", "The listed frequencies are harmonic, at Γ and transverse, with each degenerate set given once. Stability away from Γ wasn't calculated.", "The remaining notes are on the crystal's structure and ground state.", "In a wide-gap oxide of Ti, V, Nb, Ta, Mo or W, the gap in r²SCAN is typically 0 to 15% below the measured edge of absorption, by our tests."], "structure": {"cell": {"a": 9.968, "b": 8.89, "c": 5.554, "beta": 109.84}, "sites": [["Ti", "4e", 0, 0.1019, 0.25], ["Ge", "8f", 0.2049, 0.4139, 0.2571], ["O", "8f", 0.1075, 0.0681, 0.6252], ["O", "8f", 0.1346, 0.4768, 0.9442], ["O", "8f", 0.1418, 0.23, 0.2448]], "relaxed_in": "r²SCAN", "starting_structure": "a calculated one from the Alexandria database"}, "values": {"static_permittivity": 10.6, "electronic_permittivity": 3.71, "ionic_permittivity": 6.92, "refractive_index": 1.93, "principal_refractive_indices": [1.879, 1.925, 1.976], "birefringence": 0.096, "reflectance_below_the_gap": 0.1, "electronic_polarisability_Å3_per_formula_unit": 13.1, "static_permittivity_tensor": [[12.6, 0, 1.21], [0, 9.56, 0], [1.21, 0, 9.72]], "electronic_permittivity_tensor": [[3.85, 0, 0.13], [0, 3.7, 0], [0.13, 0, 3.58]], "born_charges_e": [{"site": "Ti", "mean": 4.98, "tensor": [[5.52, 0, 0.2], [0, 4.87, 0], [-0.08, 0, 4.54]]}, {"site": "Ge", "mean": 3.83, "tensor": [[3.82, 1.12, 0.07], [0.47, 3.87, -0.12], [0.2, 0.35, 3.79]]}, {"site": "O1", "mean": -2.24, "tensor": [[-2.45, -0.73, -0.44], [-0.65, -1.68, 0.7], [-0.25, 0.47, -2.58]]}, {"site": "O2", "mean": -1.81, "tensor": [[-1.5, -0.28, 0.4], [-0.27, -1.56, 0.78], [0.27, 0.73, -2.36]]}, {"site": "O3", "mean": -2.27, "tensor": [[-2.63, -1.71, -0.13], [-1.66, -3.07, -0.03], [-0.18, -0.24, -1.11]]}], "infrared_active_frequencies_cm-1": [75, 170, 173, 203, 203, 204, 243, 257, 262, 316, 360, 391, 422, 430, 493, 516, 536, 555, 672, 690, 839, 860, 883, 976], "permittivity_that_each_adds": [0.13, 0.97, 0.09, 0.67, 0.2, 0.23, 0.04, 0.26, 0.05, 0.52, 0.9, 0.06, 0.16, 0.57, 0.37, 0.55, 0.02, 0.01, 0.57, 0.0, 0.12, 0.28, 0.16, 0.0], "other_optical_frequencies_cm-1": [63, 95, 133, 155, 165, 193, 193, 216, 242, 264, 294, 312, 324, 341, 416, 428, 440, 490, 524, 549, 550, 744, 763, 789, 885, 921, 981], "highest_polar_longitudinal_frequency_cm-1": 995}, "ground_state": {"method": "r²SCAN", "program": "dft", "energy_above_hull_meV_per_atom": 51, "magnetic_order": "none"}, "notes_on_the_results": {"notes": ["Of the 6.92 that the ions add to the mean permittivity, 0.97 comes from the vibration at 170 cm⁻¹ (kinetic energy 41% Ge, 39% O and 21% Ti), 0.90 from that at 360 cm⁻¹ (66% O and 31% Ti) and 0.67 from that at 203 cm⁻¹ (41% Ge, 38% O and 21% Ti). The lowest vibration that adds 0.1 or more is at 75 cm⁻¹ (86% O), and adds 0.13. The polar vibrations' mean frequency, weighted by what each adds and taken over inverse squares, is 247 cm⁻¹.", "The lowest optical vibration's kinetic energy is 59% Ge and 38% O, and the highest one's 95% O.", "The structure's symmetry forbids piezoelectricity."]}, "run_times": {"this_property": ["r²SCAN DFPT Γ-point phonons, permittivity and Born charges with their ground state (18 atoms, 36 k-points, further k-points of its own for the field's response): 34 s on 16 vCPUs (AMD EPYC)."]}}